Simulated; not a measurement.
{"formula": "C6H4O2NBr", "space_group": "P-1", "property": "relaxed structure and formation energy", "method": {"name": "r²SCAN+rVV10", "program": "dft", "known_error": "On molecular and organic crystals with hydrogen in our tests, none with a Hubbard U, it put 14 formation energies 0.1 eV per atom below their measured enthalpies, and made volumes 5% too small, on average. Its competing phases and elements may have used any of our builds. Put on one zero, their energies agreed within 0.13 meV per atom in nine of ten, but about one magnetic run in fifty ended in another state."}, "notes": ["The hull is built from a list of measured and predicted phases of these elements, in the same method. Most of those were relaxed by a learned potential and then loosely by DFT, which in a few left the potential's cell as it was.", "The formation energy leaves out zero-point energy, which matters with so much hydrogen.", "The cohesive energy is relative to free atoms, and not to free molecules.", "An organic compound can lie far above the hull and still keep, since its bonds change only over high barriers.", "A label such as C1 counts that element's sites, in the structure's order.", "The formation energy is relative to graphite, H₂ molecules, O₂ molecules, N₂ molecules and solid Br₂.", "In a crystal of molecules, the gap in r²SCAN+rVV10 was typically 35 to 45% narrower than by G₀W₀ in our tests."], "values": {"formation_energy_eV_per_atom": -0.049, "energy_above_hull_meV_per_atom": 504, "cohesive_energy_eV_per_atom": 4.88, "band_gap_eV": 2.52, "gap_is_direct": false, "least_direct_gap_eV": 2.61, "density_g_per_cm3": 2.12, "volume_Å3_per_atom": 11.28, "magnetic_order": "none", "dimensions_of_bonding": 0, "is_polar": false, "nearest_neighbours_Å": {"C–H": 1.08, "O–N": 1.23, "C–C": 1.38, "C–Br": 1.89}, "neighbours": {"C1, C2, C5 and C6": "1 H at 1.08 Å and 2 C at 1.38 to 1.39 Å (C–C–C 119°)", "C3": "2 C at 1.39 Å and 1 N at 1.45 Å", "C4": "2 C at 1.39 Å (122° apart) and 1 Br at 1.89 Å", "H1, H2, H3 and H4": "1 C at 1.08 Å", "O1 and O2": "1 N at 1.23 Å", "N": "2 O at 1.23 Å (123° apart) and 1 C at 1.45 Å", "Br": "1 C at 1.89 Å"}, "lowest_mixture_of_other_formulas": [{"formula": "NH4Br", "space_group": "P-43m", "share_of_atoms": 0.429, "formation_energy_eV_per_atom": -0.6, "structure_is_from": "the Materials Project"}, {"formula": "C", "share_of_atoms": 0.357}, {"formula": "CO2", "space_group": "Pa-3", "share_of_atoms": 0.214, "formation_energy_eV_per_atom": -1.384, "structure_is_from": "the Materials Project"}], "energy_above_that_mixture_meV_per_atom": 504}, "measured": ["Measured at 100 K: a = 6.368 Å, b = 7.364 Å, c = 7.680 Å, α = 65.55°, β = 87.70° and γ = 88.88° (Ali et al., Acta Crystallographica E, 2011; COD 2229546). The relaxed volume is 3.5% smaller. In the measured cell, the relaxed fractional coordinates put every atom but H within 0.07 Å of its measured place, and every H within 0.21 Å. A measured place of H is often rough, above all where it was found with X-rays, which hardly see H and put it too near the atom that it is bonded to.", "Measured: volume 11.70 Å³/atom (100 K, diffraction)."], "structure": {"cell": {"a": 6.24, "b": 7.248, "c": 7.65, "alpha": 66.01, "beta": 88.19, "gamma": 89.33}, "sites": [["C", "2i", 0.0543, 0.173, 0.2046], ["C", "2i", 0.0901, 0.6792, 0.1712], ["C", "2i", 0.1149, 0.2423, 0.8739], ["C", "2i", 0.1515, 0.7488, 0.8396], ["C", "2i", 0.1896, 0.1686, 0.0592], ["C", "2i", 0.2244, 0.674, 0.0259], ["H", "2i", 0.1092, 0.1174, 0.3497], ["H", "2i", 0.1425, 0.6229, 0.317], ["H", "2i", 0.349, 0.1056, 0.0898], ["H", "2i", 0.3844, 0.6129, 0.0581], ["O", "2i", 0.1826, 0.2877, 0.561], ["O", "2i", 0.4418, 0.181, 0.7588], ["N", "2i", 0.2555, 0.2365, 0.7211], ["Br", "2i", 0.3398, 0.7488, 0.6409]], "relaxed_in": "r²SCAN+rVV10", "before_relaxation": {"source": "a measured one from the Crystallography Open Database", "space_group": "P-1", "cell": {"a": 6.368, "b": 7.364, "c": 7.68, "alpha": 65.55, "beta": 87.7, "gamma": 88.88}, "sites": [["C", "2i", 0.0535, 0.1744, 0.2031], ["C", "2i", 0.081, 0.6811, 0.1722], ["C", "2i", 0.1191, 0.2406, 0.8746], ["C", "2i", 0.1478, 0.7483, 0.8429], ["C", "2i", 0.1879, 0.1709, 0.0592], ["C", "2i", 0.2151, 0.6751, 0.0288], ["H", "2i", 0.0976, 0.125, 0.3313], ["H", "2i", 0.1251, 0.6326, 0.3004], ["H", "2i", 0.3269, 0.1208, 0.087], ["H", "2i", 0.3526, 0.6212, 0.0575], ["O", "2i", 0.1929, 0.2883, 0.5611], ["O", "2i", 0.4427, 0.1833, 0.761], ["N", "2i", 0.2617, 0.2377, 0.7213], ["Br", "2i", 0.3356, 0.7476, 0.6467]]}}, "notes_on_the_results": {"notes": ["DFT reaches this structure both by itself and after a learned potential has taken the relaxation's first steps. No distortion of lower symmetry was looked for, except any that an order of spins or orbitals brings, so the crystal may be unstable against one.", "The strongest bonds, judged by their lengths, form separate C₆H₄O₂NBr groups, and the shortest contact between those is H–O at 2.33 Å. Between atoms other than H it is C–O at 3.14 Å.", "Another structure of this formula, a measured one (COD 8105170) in space group P2_1/c, made of separate C₆H₄O₂NBr molecules whose atoms are bonded differently, lies 230 meV per atom below the crystal. That structure has a formation energy of −0.279 eV per atom and 11.3 Å³ per atom, and is listed with 56 atoms in its primitive cell. On its own mesh of k-points, that structure's gap is 3.2 eV in r²SCAN+rVV10.", "The relaxed crystal is itself among the listed phases, and the Materials Project or the COD lists a sample in its space group.", "No moments survive from a start with parallel spins.", "The band gap is indirect, from the zone-boundary point k = (0.5, −0.5, 0) to a point near k = (0.33, 0.26, 0.36). The least direct gap lies at a point near k = (0.28, 0.33, 0.47). Here k is in the reciprocal axes of the conventional cell."]}, "run_times": {"relaxation_and_ground_state": ["The learned potential PET-MAD, first guess at the structure, which DFT may not use (28 atoms): 20 s on 4 vCPUs (AMD EPYC).", "r²SCAN+rVV10 single point, 2 runs (28 atoms, 36 k-points, spin-polarised): 8 to 9 s each on 16 vCPUs (AMD EPYC).", "r²SCAN+rVV10 relaxation, 5 runs (28 atoms): from 9 s (36 k-points, 2 steps) to 19 s (36 k-points, 14 steps) on 16 vCPUs (AMD EPYC), summing to 64 s.", "r²SCAN+rVV10 single point with band energies, 3 runs (28 atoms, 36 k-points): from 6 s (bands at 15 k-points) to 10 s (bands at 60 k-points) on 16 vCPUs (AMD EPYC), summing to 26 s.", "Together these used 30 vCPU-minutes."]}}